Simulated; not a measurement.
{"subject": "Diffusion of N as an interstitial along the coincidence interface of Si-terminated CoSi2(111) with Si-terminated 3C-SiC(111)", "series": ["Interstitials diffusing along the coincidence interface of Si-terminated CoSi2(111) with Si-terminated 3C-SiC(111), in which the moving element changes", "Diffusion of N as an interstitial along interfaces of CoSi2 (fluorite), in which the liner or cap changes"], "method": "Plane-wave PAW r²SCAN, at a cutoff of 510 eV, with no spin–orbit coupling, zero-point energy, tunnelling or entropy. The periodic cell has 212 sites and one defect, 11.3 Å from its images. Its size is fixed, as are the atoms at its second interface, 12.5 Å away through the CoSi2 and 10.1 Å on the other side. The perfect crystal's cell has 96 sites, and meshes that are about as dense. A learned potential proposed the defect's forms and the hops between them, some of several atoms at once, from 4.5 Å into the CoSi2, where heights are negative, to 1.0 Å beyond the interface. The guest wasn't tried on the sites of the SiC or inside that, where it may lie lower. An optimiser of ours then relaxed on r²SCAN's forces the forms that might be lowest, and the forms and saddles of the lowest routes, aiming at 0.03 eV/Å, on 4 k-points and with a Gaussian smearing of 0.25 eV. Those runs had no spin. For some lesser hop it found only a path that stays under the route's top, and no saddle. Hops in which atoms pass from site to site in a ring round the cell, or that take an antisite about half its width from the rest of the defect, were left out. Each relaxed hop was traced from end to end, in steps that move no atom by more than about 1 Å, so a short one may have no points but its ends and its top. No frequencies were calculated. Each energy is a single point on 25 k-points, with a search for lower electronic states, extrapolated from a smearing of 0.15 eV. There the program solves a few k-points and interpolates to the rest, and the search's trials take a coarser mesh. The other methods are such single points on r²SCAN's deciding structures, on 25 k-points, scaled to their own volume of CoSi2: PBEsol (480 eV, lengths × 0.9993) and RPBE (480 eV, lengths × 1.0144). Lengths, charges and moments are r²SCAN's. A route is a chain of hops that carries N on without end, at least partly along the named direction, and its migration barrier is its highest point over that defect's lowest form. Each migration barrier counts from the lowest state in its own cell, so where the interface binds the mover it can have a higher one than the crystal and still carry more.", "known_errors": "In random cases without a gap, a second search, twice as hard and on another potential, changed the easiest direction's value by 0.03 eV on average (2% of the mean value), and by over 0.1 eV in 4 of 32, and the other direction's by 0.02 eV on average (1% of the mean value), and by over 0.1 eV in 3 of 32. In tests, mostly of metals' grain boundaries, a new search in a cell of about twice the area changed the easiest direction's value by 0.15 eV on average (8% of the mean value), and by over 0.1 eV in 7 of 12, and the other direction's by 0.13 eV on average (6% of the mean value), and by over 0.1 eV in 3 of 11. One ordered boundary or interface at 0 K isn't a real one, which is more disordered and has many routes. ", "lab_check": "This sort missed its lab check, of activation energies along wires' interfaces. Differences between liners or caps were off by 0.39 eV, or 128% of their measured size. Real liners and caps are often amorphous, and ours are crystals.", "clean_interface": {"method": "r²SCAN", "surface_cells_of_wire_and_partner": [9, 13], "angle_between_their_shortest_lattice_vectors_deg": 13.9, "wire_strain_percent": 0, "partner_principal_strains_percent": [1.5, 1.5], "wire_thickness_A": 12.5, "partner_thickness_A": 10.2, "wire_atoms_in_a_full_layer": 27, "wire_atoms_added_at_the_interface": 0, "wires_outer_layers": [{"atoms": 27, "spacing_from_the_partners_first_layer_A": 2.81}], "pairs_across_the_interface": {"Co-C": {"shortest_A": 3.48}, "Co-Si": {"shortest_A": 2.53, "within_2.84_A": {"pairs_per_nm2": 5.4, "mean_A": 2.58}}, "Si-C": {"shortest_A": 2.94}, "Si-Si": {"shortest_A": 2.36, "within_2.66_A": {"pairs_per_nm2": 8.2, "mean_A": 2.46}}}, "a_layer_of_the_wire": "It has 3 planes, over which its values are means. The outermost plane is 2.18 Å from the partner's first layer.", "work_of_separation_J_m2": 2.98, "work_of_parting_one_layer_within_the_wire_J_m2": 3.09, "found_by": "learned potentials' searches over translations and the number of the wire's formula units, with the lowest forms relaxed in r²SCAN. The orientation and termination were chosen, and the interface was kept sharp."}, "at_the_interface": [{"defect": "N as an interstitial", "searched": {"PET-MAD": {"starts": 148, "forms": 86, "paths": 1071}, "r²SCAN": {"forms": 18, "paths": 15, "further_tops_looked_at": 34}}, "forms": [{"form": "A", "N": {"height_A": -0.63, "neighbours_A": {"Si": [1.77, 1.88, 1.94], "Co": [2.03, 2.04]}, "next_atom_beyond_those_A": 2.75, "Voronoi_volume_A3": 9.1}, "over_the_lowest_form_eV": {"r²SCAN": 0.0}}, {"form": "B", "N": {"height_A": -0.01, "neighbours_A": {"Si": [1.73, 1.86, 1.95], "Co": [1.92]}, "next_atom_beyond_those_A": 2.39, "Voronoi_volume_A3": 9.6, "Bader_charge_e": -2.16}, "over_the_lowest_form_eV": {"r²SCAN": 0.68}}, {"form": "C", "N": {"height_A": -0.27, "neighbours_A": {"Si": [1.67, 1.67], "Co": [1.91]}, "next_atom_beyond_those_A": 2.62, "Voronoi_volume_A3": 11.2, "Bader_charge_e": -2.07}, "over_the_lowest_form_eV": {"r²SCAN": 0.91}}, {"form": "D", "N": {"height_A": -0.43, "neighbours_A": {"Si": [1.71, 1.81, 1.88], "Co": [1.94]}, "next_atom_beyond_those_A": 2.75, "Voronoi_volume_A3": 10.4, "Bader_charge_e": -2.21}, "atoms_between_sites": ["Co", "N"], "host_atoms_well_off_their_sites": 1, "over_the_lowest_form_eV": {"r²SCAN": 1.09}}, {"form": "E", "N": {"height_A": -0.12, "neighbours_A": {"Si": [1.68, 1.72], "Co": [1.92]}, "next_atom_beyond_those_A": 2.34, "Voronoi_volume_A3": 10.0, "Bader_charge_e": -2.09}, "atoms_between_sites": ["N", "Si"], "over_the_lowest_form_eV": {"r²SCAN": 1.45}}, {"form": "F", "N": {"height_A": -0.31, "neighbours_A": {"Si": [1.66, 1.69], "Co": [1.84]}, "next_atom_beyond_those_A": 2.64, "Voronoi_volume_A3": 11.2, "Bader_charge_e": -2.06}, "over_the_lowest_form_eV": {"r²SCAN": 1.46}}, {"form": "G", "N": {"height_A": -1.14, "neighbours_A": {"Si": [1.69, 1.77], "Co": [1.94, 1.96]}, "next_atom_beyond_those_A": 2.67, "Voronoi_volume_A3": 9.9}, "over_the_lowest_form_eV": {"r²SCAN": 1.75}}], "main_hops": [{"hop": 1, "between_forms": ["B", "C"], "atoms_that_move_A": [["N", 1.96]], "N_at_the_top": {"height_A": -0.29, "neighbours_A": {"Si": [1.65, 1.67], "Co": [1.9]}, "next_atom_beyond_those_A": 2.6, "Voronoi_volume_A3": 10.9, "Bader_charge_e": -2.08}, "top": "A saddle that converged only to 0.23 eV/Å.", "top_over_its_two_ends_eV": {"r²SCAN": [1.05, 0.83]}, "top_over_the_lowest_form_eV": {"r²SCAN": 1.73}}, {"hop": 2, "between_forms": ["D", "E"], "atoms_that_move_A": [["N", 1.88], ["Co", 0.93], ["Si", 0.92], ["Co", 0.86]], "N_at_the_top": {"height_A": -0.16, "neighbours_A": {"Si": [1.7, 1.72], "Co": [1.88]}, "next_atom_beyond_those_A": 2.29, "Voronoi_volume_A3": 10.1, "Bader_charge_e": -2.09}, "top_over_its_two_ends_eV": {"r²SCAN": [1.21, 0.86]}, "top_over_the_lowest_form_eV": {"r²SCAN": 2.31}}, {"hop": 3, "between_forms": ["C", "G"], "atoms_that_move_A": [["N", 2.13]], "N_at_the_top": {"height_A": -0.58, "neighbours_A": {"Si": [1.8, 1.92, 2.06], "Co": [1.86]}, "next_atom_beyond_those_A": 2.34, "Voronoi_volume_A3": 9.6, "Bader_charge_e": -2.01}, "top": "A saddle that converged only to 0.03 eV/Å.", "top_over_its_two_ends_eV": {"r²SCAN": [1.43, 0.59]}, "top_over_the_lowest_form_eV": {"r²SCAN": 2.33}}, {"hop": 4, "between_forms": ["F", "G"], "atoms_that_move_A": [["N", 1.97]], "N_at_the_top": {"height_A": -0.14, "neighbours_A": {"Si": [1.78, 1.79], "Co": [1.89]}, "next_atom_beyond_those_A": 2.25, "Voronoi_volume_A3": 9.6, "Bader_charge_e": -2.02}, "top_over_its_two_ends_eV": {"r²SCAN": [1.25, 0.96]}, "top_over_the_lowest_form_eV": {"r²SCAN": 2.71}}], "lowest_route_along_[-101]": {"highest_hop": 4, "migration_barrier_eV": {"r²SCAN": 2.71, "PBEsol": 2.43, "RPBE": 2.35}}, "lowest_route_along_[1-21]": {"highest_hop": 4, "migration_barrier_eV": {"r²SCAN": 2.71, "PBEsol": 2.43, "RPBE": 2.35}}}], "result": {"along [-101]": {"migration_barrier_eV": {"r²SCAN": 2.71, "PBEsol": 2.43, "RPBE": 2.35}}, "along [1-21]": {"migration_barrier_eV": {"r²SCAN": 2.71, "PBEsol": 2.43, "RPBE": 2.35}}, "log10_rates": {"about": "The common logarithm of (kT/h) exp(−E/kT), per second, with that migration barrier as E. The prefactor is assumed, and entropies and correlation are left out, so it may be off by a few powers of ten. It's for a defect that is already there.", "at_100_C": {"easiest direction": {"r²SCAN": -23.7, "PBEsol": -19.9, "RPBE": -18.8, "spread": 4.9}}, "at_400_C": {"easiest direction": {"r²SCAN": -7.1, "PBEsol": -5.0, "RPBE": -4.4, "spread": 2.7}}}}, "structures": {"of": "N as an interstitial, at the interface, relaxed in r²SCAN", "cell_A": [[11.2757, 0.0, 0.0], [-5.6379, 9.765, 0.0], [0.0, 0.0, 22.6216]], "interface_at_z_A": 11.31, "symbols": "Si Si Si Si Si Si Si Si Si Co Co Co Co Co Co Co Co Co Si Si Si Si Si Si Si Si Si Si Si Si Si Si Si Si Si Si Si Si Si Si C C C C C C C C C C C C C Si Si Si Si Si Si Si Si Si Co Co Co Co Co Co Co Co Co Si Si Si Si Si Si Si Si Si Si Si Si Si Si Si Si Si Si Co Co Co Co Co Co Co Co Co Si Si Si Si Si Si Si Si Si Si Si Si Si Si Si Si Si Si Co Co Co Co Co Co Co Co Co Si Si Si Si Si Si Si Si Si Si Si Si Si Si Si Si Si Si Si Si Si Si C C C C C C C C C C C C C Si Si Si Si Si Si Si Si Si Si Si Si Si C C C C C C C C C C C C C Si Si Si Si Si Si Si Si Si Si Si Si Si C C C C C C C C C C C C C N", "lowest_form_A": [[0.0, 0.0, 22.28], [-1.45, 3.33, 22.35], [-3.43, 6.1, 22.3], [-2.02, 9.36, 22.35], [2.08, 3.74, 22.3], [0.0, 6.51, 22.53], [1.36, 9.69, 22.3], [5.64, 3.26, 22.18], [3.49, 6.84, 22.35], [3.52, 9.18, 0.22], [7.62, 2.18, 0.18], [5.58, 5.51, 0.18], [-4.07, 8.22, 0.22], [0.56, 2.13, 0.22], [-1.73, 5.23, 0.85], [-0.24, 8.65, 0.85], [3.72, 2.08, 0.18], [1.98, 5.65, 0.85], [9.61, 1.35, 1.14], [7.44, 4.28, 1.16], [5.31, 7.64, 1.14], [2.0, 0.78, 1.14], [0.26, 4.25, 1.18], [-2.08, 7.42, 1.18], [5.62, 1.18, 1.16], [3.86, 4.31, 1.16], [1.83, 7.86, 1.18], [9.04, 2.17, 20.0], [0.0, 0.0, 19.83], [0.77, 2.98, 19.95], [-3.44, 7.62, 19.95], [3.0, 0.85, 20.0], [3.9, 3.78, 19.94], [-1.33, 5.28, 19.96], [-0.4, 8.28, 19.96], [6.06, 1.49, 19.94], [6.96, 4.5, 19.94], [1.74, 5.97, 19.96], [2.68, 8.94, 19.95], [4.88, 6.74, 20.0], [-0.99, 3.49, 20.52], [1.18, 1.27, 20.56], [2.13, 4.2, 20.49], [-2.11, 8.88, 20.52], [4.35, 2.07, 20.63], [5.26, 4.96, 20.63], [0.0, 6.51, 20.6], [0.94, 9.51, 20.49], [7.31, 2.73, 20.63], [-3.06, 5.83, 20.49], [3.12, 7.15, 20.52], [9.59, 0.39, 20.56], [6.15, 8.11, 20.56], [-3.89, 8.54, 2.62], [0.13, 2.12, 2.62], [-2.0, 5.43, 2.99], [-0.01, 8.66, 3.0], [3.71, 2.12, 2.61], [1.8, 5.34, 2.99], [3.68, 8.81, 2.63], [7.52, 2.15, 2.62], [5.59, 5.44, 2.62], [5.48, 7.59, 3.42], [9.44, 1.17, 3.42], [7.41, 4.32, 3.45], [-1.95, 7.6, 3.48], [1.89, 0.95, 3.42], [-0.1, 4.28, 3.45], [1.88, 7.56, 3.44], [5.62, 1.09, 3.42], [3.72, 4.28, 3.42], [-0.04, -0.02, 4.3], [9.3, 3.24, 4.33], [7.38, 6.51, 4.27], [3.74, -0.01, 4.31], [1.84, 3.14, 4.25], [-0.06, 6.48, 4.31], [7.54, 0.03, 4.24], [5.57, 3.22, 4.22], [3.72, 6.45, 4.3], [-1.95, 7.55, 5.78], [1.79, 1.01, 5.77], [-0.06, 4.3, 5.77], [1.81, 7.57, 5.76], [5.56, 1.04, 5.74], [3.68, 4.32, 5.74], [5.55, 7.59, 5.77], [9.37, 1.06, 5.77], [7.47, 4.31, 5.77], [-3.82, 6.49, 6.56], [-0.08, -0.04, 6.69], [-1.9, 3.22, 6.6], [-0.06, 6.47, 6.57], [-1.96, 9.69, 6.59], [1.8, 3.22, 6.54], [3.66, 6.49, 6.57], [1.8, 9.73, 6.53], [5.56, 3.22, 6.48], [-3.86, 8.63, 7.42], [-0.03, 2.12, 7.43], [-1.93, 5.39, 7.38], [-0.07, 8.63, 7.36], [3.69, 2.13, 7.16], [1.8, 5.39, 7.35], [3.64, 8.65, 7.38], [7.46, 2.15, 7.2], [5.56, 5.39, 7.21], [-0.07, 6.47, 8.83], [-1.98, 9.64, 8.84], [1.83, 3.26, 8.83], [3.61, 6.52, 8.83], [7.34, -0.03, 8.82], [5.57, 3.24, 8.75], [7.48, 6.43, 8.85], [-0.22, -0.11, 8.99], [-1.85, 3.22, 8.87], [-1.84, 5.33, 9.79], [-3.94, 8.52, 9.84], [0.08, 2.07, 9.89], [1.8, 5.45, 9.76], [-0.19, 8.59, 9.8], [3.71, 2.13, 9.36], [5.54, 5.39, 9.42], [3.51, 8.76, 9.82], [7.44, 2.18, 9.41], [-2.03, 7.47, 10.26], [2.24, 1.0, 10.42], [0.03, 4.24, 10.26], [1.72, 7.59, 10.21], [5.6, 1.1, 10.15], [3.72, 4.26, 10.14], [5.33, 7.41, 10.23], [9.22, 1.23, 10.25], [7.4, 4.32, 10.15], [-3.4, 7.59, 12.4], [-1.35, 5.28, 12.29], [-0.35, 8.31, 12.26], [0.79, 3.02, 12.43], [1.75, 5.96, 12.29], [2.74, 8.96, 12.3], [3.06, 0.82, 12.57], [3.92, 3.79, 12.46], [4.85, 6.78, 12.46], [0.11, 0.05, 12.46], [6.09, 1.5, 12.44], [6.97, 4.51, 12.46], [9.11, 2.2, 12.45], [-2.09, 8.82, 13.05], [0.01, 6.52, 12.93], [0.97, 9.51, 12.98], [2.15, 4.24, 13.03], [3.09, 7.22, 13.0], [9.63, 0.46, 13.05], [4.37, 2.05, 13.09], [5.25, 5.02, 13.06], [6.15, 8.07, 13.05], [1.3, 1.32, 13.14], [7.39, 2.74, 13.06], [-3.03, 5.8, 13.03], [-0.92, 3.52, 13.04], [-3.01, 5.78, 14.93], [-0.88, 3.52, 14.93], [0.02, 6.52, 14.85], [1.31, 1.3, 15.0], [2.17, 4.27, 14.93], [3.06, 7.25, 14.9], [-2.12, 8.79, 14.93], [4.36, 2.03, 14.98], [5.24, 5.02, 14.96], [6.12, 8.04, 14.95], [0.92, 9.51, 14.89], [7.39, 2.75, 14.95], [9.58, 0.48, 14.94], [-1.7, 7.03, 15.53], [0.43, 4.77, 15.52], [1.32, 7.75, 15.51], [2.62, 2.54, 15.58], [3.49, 5.51, 15.55], [4.37, 8.49, 15.53], [4.81, 0.27, 15.55], [5.66, 3.27, 15.57], [6.54, 6.28, 15.56], [-3.86, 9.3, 15.55], [7.84, 0.99, 15.54], [8.68, 4.02, 15.56], [-0.44, 1.77, 15.56], [8.68, 4.0, 17.46], [-0.45, 1.76, 17.43], [0.43, 4.77, 17.43], [-3.87, 9.29, 17.43], [2.6, 2.54, 17.46], [3.49, 5.52, 17.45], [-1.71, 7.02, 17.43], [4.78, 0.26, 17.45], [5.66, 3.26, 17.45], [6.55, 6.28, 17.45], [1.32, 7.75, 17.42], [7.82, 0.97, 17.44], [4.36, 8.49, 17.42], [-1.3, 5.27, 18.06], [0.83, 3.02, 18.05], [1.74, 6.0, 18.06], [3.04, 0.8, 18.08], [3.92, 3.78, 18.07], [4.83, 6.76, 18.08], [-0.41, 8.27, 18.06], [6.07, 1.5, 18.06], [6.96, 4.5, 18.06], [-3.43, 7.55, 18.05], [2.63, 8.98, 18.04], [9.09, 2.22, 18.08], [0.01, 0.0, 17.98], [0.65, 0.28, 10.68]], "top_of_the_easiest_route_A": [[0.0, 0.0, 22.28], [-1.45, 3.33, 22.35], [-3.43, 6.1, 22.3], [-2.02, 9.36, 22.35], [2.08, 3.74, 22.3], [0.0, 6.51, 22.53], [1.36, 9.69, 22.3], [5.64, 3.26, 22.18], [3.49, 6.84, 22.35], [3.52, 9.18, 0.22], [7.62, 2.18, 0.18], [5.58, 5.51, 0.18], [-4.07, 8.22, 0.22], [0.56, 2.13, 0.22], [-1.73, 5.23, 0.85], [-0.24, 8.65, 0.85], [3.72, 2.08, 0.18], [1.98, 5.65, 0.85], [9.61, 1.35, 1.14], [7.44, 4.28, 1.16], [5.31, 7.64, 1.14], [2.0, 0.78, 1.14], [0.26, 4.25, 1.18], [-2.08, 7.42, 1.18], [5.62, 1.18, 1.16], [3.86, 4.31, 1.16], [1.83, 7.86, 1.18], [9.04, 2.17, 20.0], [0.0, 0.0, 19.83], [0.77, 2.98, 19.95], [-3.44, 7.62, 19.95], [3.0, 0.85, 20.0], [3.9, 3.78, 19.94], [-1.33, 5.28, 19.96], [-0.4, 8.28, 19.96], [6.06, 1.49, 19.94], [6.96, 4.5, 19.94], [1.74, 5.97, 19.96], [2.68, 8.94, 19.95], [4.88, 6.74, 20.0], [-0.99, 3.49, 20.52], [1.18, 1.27, 20.56], [2.13, 4.2, 20.49], [-2.11, 8.88, 20.52], [4.35, 2.07, 20.63], [5.26, 4.96, 20.63], [0.0, 6.51, 20.6], [0.94, 9.51, 20.49], [7.31, 2.73, 20.63], [-3.06, 5.83, 20.49], [3.12, 7.15, 20.52], [9.59, 0.39, 20.56], [6.15, 8.11, 20.56], [-3.79, 8.61, 2.62], [0.21, 2.18, 2.62], [-1.8, 5.55, 2.99], [0.14, 8.8, 2.98], [3.81, 2.18, 2.6], [1.98, 5.44, 2.99], [3.76, 8.87, 2.62], [7.61, 2.22, 2.61], [5.69, 5.49, 2.61], [5.59, 7.66, 3.39], [9.54, 1.24, 3.4], [7.59, 4.42, 3.4], [-1.81, 7.74, 3.42], [2.01, 1.02, 3.4], [0.07, 4.37, 3.44], [2.0, 7.65, 3.46], [5.74, 1.21, 3.45], [3.87, 4.33, 3.43], [0.08, 0.06, 4.25], [9.47, 3.33, 4.3], [7.53, 6.61, 4.24], [3.89, 0.12, 4.32], [1.99, 3.22, 4.23], [0.09, 6.59, 4.29], [7.67, 0.14, 4.24], [5.76, 3.34, 4.25], [3.86, 6.52, 4.26], [-1.78, 7.7, 5.75], [2.01, 1.16, 5.74], [0.13, 4.43, 5.76], [1.98, 7.7, 5.76], [5.75, 1.17, 5.77], [3.89, 4.43, 5.75], [5.75, 7.71, 5.74], [9.56, 1.18, 5.74], [7.66, 4.42, 5.75], [-3.63, 6.6, 6.52], [0.18, 0.11, 6.57], [-1.71, 3.35, 6.57], [0.09, 6.61, 6.53], [-1.76, 9.85, 6.59], [2.01, 3.36, 6.51], [3.87, 6.62, 6.49], [2.01, 9.86, 6.52], [5.78, 3.34, 6.53], [-3.62, 8.74, 7.4], [0.18, 2.27, 7.37], [-1.75, 5.51, 7.36], [0.13, 8.78, 7.33], [3.9, 2.27, 7.28], [1.99, 5.56, 7.3], [3.91, 8.8, 7.28], [7.68, 2.26, 7.27], [5.75, 5.53, 7.2], [0.1, 6.64, 8.78], [-1.76, 9.86, 8.86], [2.08, 3.46, 8.76], [3.92, 6.72, 8.72], [7.65, 0.11, 8.79], [5.85, 3.31, 8.8], [7.69, 6.54, 8.81], [0.26, 0.14, 8.88], [-1.62, 3.34, 8.84], [-1.69, 5.47, 9.79], [-3.66, 8.6, 9.82], [0.39, 2.34, 9.82], [1.98, 5.72, 9.64], [0.09, 8.76, 9.66], [3.9, 2.35, 9.54], [5.76, 5.5, 9.43], [3.99, 8.9, 9.55], [7.78, 2.26, 9.52], [-1.72, 7.64, 10.23], [2.19, 1.06, 10.31], [0.21, 4.48, 10.17], [2.09, 7.98, 10.27], [5.83, 1.23, 10.18], [3.92, 4.51, 10.17], [5.66, 7.59, 10.26], [9.69, 1.3, 10.22], [7.6, 4.42, 10.17], [-3.52, 7.6, 12.36], [-1.36, 5.27, 12.25], [-0.44, 8.25, 12.36], [0.74, 2.91, 12.33], [1.87, 5.89, 12.47], [2.53, 8.88, 12.5], [2.95, 0.75, 12.5], [3.85, 3.68, 12.48], [4.69, 6.71, 12.39], [-0.11, -0.07, 12.55], [6.01, 1.46, 12.5], [6.92, 4.49, 12.44], [9.02, 2.17, 12.42], [-2.18, 8.77, 13.05], [0.03, 6.46, 12.93], [0.82, 9.48, 13.08], [2.09, 4.11, 13.06], [3.03, 7.22, 13.19], [9.44, 0.42, 13.09], [4.28, 1.96, 13.11], [5.17, 4.97, 13.03], [6.03, 7.98, 13.1], [1.18, 1.2, 13.08], [7.32, 2.72, 13.06], [-3.07, 5.81, 12.99], [-0.97, 3.48, 12.97], [-3.05, 5.76, 14.9], [-0.92, 3.49, 14.88], [-0.01, 6.48, 14.87], [1.24, 1.23, 14.97], [2.12, 4.2, 14.95], [3.02, 7.23, 15.02], [-2.19, 8.75, 14.94], [4.3, 1.98, 14.98], [5.18, 4.99, 14.94], [6.05, 7.99, 14.97], [0.82, 9.48, 14.97], [7.34, 2.73, 14.95], [9.48, 0.46, 14.98], [-1.74, 7.0, 15.52], [0.39, 4.73, 15.52], [1.27, 7.73, 15.57], [2.56, 2.47, 15.58], [3.44, 5.46, 15.57], [4.32, 8.48, 15.59], [4.74, 0.23, 15.59], [5.61, 3.24, 15.57], [6.5, 6.24, 15.56], [-3.92, 9.25, 15.56], [7.76, 0.97, 15.58], [8.64, 4.0, 15.54], [-0.5, 1.74, 15.54], [8.66, 3.98, 17.44], [-0.48, 1.75, 17.43], [0.4, 4.75, 17.43], [-3.9, 9.27, 17.43], [2.56, 2.51, 17.47], [3.47, 5.49, 17.46], [-1.73, 7.01, 17.43], [4.74, 0.24, 17.48], [5.62, 3.24, 17.45], [6.52, 6.25, 17.45], [1.28, 7.73, 17.45], [7.78, 0.96, 17.46], [4.34, 8.48, 17.45], [-1.32, 5.26, 18.06], [0.81, 3.0, 18.05], [1.72, 5.98, 18.07], [3.0, 0.78, 18.1], [3.9, 3.75, 18.07], [4.81, 6.74, 18.09], [-0.44, 8.25, 18.07], [6.04, 1.49, 18.07], [6.94, 4.48, 18.06], [-3.45, 7.53, 18.05], [2.61, 8.96, 18.06], [9.06, 2.21, 18.08], [-0.01, -0.0, 17.98], [3.07, 5.72, 11.17]]}, "run_times": ["search for forms and paths on the learned potential PET-MAD (213 atoms): 10,665 s on 16 vCPUs (Intel Xeon).", "r²SCAN relaxations of forms, paths and saddles in the DFT code, 59 runs (213 atoms): 247 to 11,293 s each on 8 vCPUs (AMD EPYC, AMD EPYC 9755, Intel Xeon, Intel Xeon 6975P-C).", "search for forms and paths on the learned potential PET-MAD, 16 runs (213 atoms): 143 to 5,727 s each on 8 vCPUs (AMD EPYC, Intel Xeon).", "r²SCAN single point, with a search for lower electronic states, in the DFT code, 12 runs (212 to 213 atoms): 608 to 1,931 s each on 16 vCPUs (AMD EPYC, AMD EPYC 9755, Intel Xeon 6975P-C).", "PBEsol stresses of the perfect crystal, for its lattice, in the DFT code (3 atoms): 6 s on 16 vCPUs (AMD EPYC).", "PBEsol single point, with a search for lower electronic states, in the DFT code, 3 runs (212 to 213 atoms): 23 to 28 s each on one H100.", "RPBE stresses of the perfect crystal, for its lattice, in the DFT code (3 atoms): 6 s on 16 vCPUs (AMD EPYC).", "RPBE single point, with a search for lower electronic states, in the DFT code, 3 runs (212 to 213 atoms): 24 to 28 s each on one H100.", "r²SCAN single point, with a search for lower electronic states, in the DFT code (96 atoms): 340 s on 8 vCPUs (AMD EPYC).", "PBEsol single point, with a search for lower electronic states, in the DFT code (96 atoms): 219 s on 8 vCPUs (AMD EPYC).", "RPBE single point, with a search for lower electronic states, in the DFT code (96 atoms): 174 s on 8 vCPUs (AMD EPYC)."]}